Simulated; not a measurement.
{"formula": "Ca3ZnMnO6", "space_group": "R-3c", "property": "lattice thermal conductivity", "of": {"temperature_K": 600}, "method": {"name": "the phonons' Boltzmann equation with three-phonon, four-phonon and isotope scattering but none by spins, and wave-like tunnelling between branches, on forces from r²SCAN+U", "program": "The DFT code, phono3py 4.13 and FourPhonon 1.3, with our own scripts for the force constants", "known_error": "In our test of r²SCAN near 300 K on 7 crystals with such strongly damped phonons, it was typically a factor of 1.4 from the measured value, and mostly too low. None of those was a metal or a magnet, or held hydrogen."}, "notes": ["The crystal is taken as perfectly ordered, and any mixing of its elements on one kind of site, as in a solid solution, would usually lower the conductivity, and greatly if their masses differ widely.", "The conductivity is a mean over directions, for the perfect lattice as it is at 0 K, whether or not that survives to this temperature.", "The force constants were fitted to the forces in 64 randomly displaced supercells, with Born charges found by perturbation theory with PBEsol+U, on the crystal as relaxed in that, with a U of 3.9 eV on Mn.", "The forces are those of the antiferromagnetic state that was calculated, at 0 K. Heat that the spins carry is left out, and so is their scattering of phonons. That scattering would lower the lattice's part, above all where the spins are disordered. In our test at 300 K, MnF₂, MnO and MnTe, and NiO and Fe₂O₃ with a U, came out at 0.7 to 1.4 times their measured conductivities, but Cr₂O₃ at 3.4 times.", "The strongest bonds set the cubic forces' share, which says little of a loosely held atom.", "The carriers' medians are weighted by the heat that each mode carries, and that of the free path needn't be the product of the other two. These medians follow whichever modes still carry the heat, so more scattering can raise them.", "Branches are counted from the lowest at each wavevector.", "The phonons' mesh has 375 wavevectors, and a listed mode's share of the heat is that of all its equivalent wavevectors together. The modes nearest Γ also stand for the longer waves that the mesh misses, so their shares, and those of the lowest frequencies, depend on the mesh. The four-phonon rates are sampled at random, so the lifetime and share of a mode that is scattered mostly that way can be far off.", "Tunnelling between branches is in the conductivity, and is left out of the shares of the heat and of the medians.", "The grains' walls are taken to scatter every phonon. The values by axis within one grain have the bulk crystal's tunnelling.", "The heat capacity and the diffusivity too are the vibrations' alone.", "Wavevectors q are in the reciprocal axes of the conventional cell.", "The remaining notes are on the crystal's structure and ground state.", "In our tests on oxides, the gap in r²SCAN with a U missed measured ones by 0.5 eV on average, and was about as often too wide as too narrow.", "r²SCAN+U can choose the wrong magnetic order, or give one to a crystal that really has none."], "caution": "Some of these results are doubtful; see the notes after them.", "structure": {"cell": {"a": 9.116, "c": 10.589}, "sites": [["Ca", "18e", 0.3623, 0, 0.25], ["Zn", "6a", 0, 0, 0.25], ["Mn", "6b", 0, 0, 0], ["O", "36f", 0.0248, 0.1787, 0.3924]], "relaxed_in": "r²SCAN+U (U = 1.7 eV on Mn)", "starting_structure": "a calculated one from the Materials Project"}, "values": {"conductivity_W_per_m_K": 2.2, "conductivity_by_axis_W_per_m_K": {"a": 1.8, "b": 1.8, "c": 3.0}, "isotopically_pure_conductivity_W_per_m_K": 2.2, "conductivity_in_100_nm_grains_W_per_m_K": 2.1, "conductivity_by_axis_within_one_100_nm_grain_W_per_m_K": {"a": 1.7, "b": 1.7, "c": 2.8}, "frequency_below_which_heat_is_carried_in_100_nm_grains_cm-1": {"50%": 90, "90%": 401}, "percent_of_heat_by_the_lowest_three_branches_in_100_nm_grains": 58, "lattice_thermal_diffusivity_mm2_per_s": 0.66, "isochoric_heat_capacity_MJ_per_m3_K": 3.37, "heat_carriers": {"median_free_path_nm": 5.4, "median_speed_km_per_s": 3.5, "median_lifetime_ps": 1.4, "percent_of_heat_capacity_that_carries_half_the_heat": 0.74}, "frequency_below_which_heat_is_carried_cm-1": {"50%": 80, "90%": 357}, "percent_of_heat_by_frequency_cm-1": {"0 to 100": 59, "100 to 200": 18, "200 to 300": 10, "300 to 400": 4, "400 to 500": 1, "500 to 600": 5, "over 600": 3}, "percent_of_heat_by_branch": {"1": 19, "2": 25, "3": 19, "4": 2, "5": 2, "6": 1, "7 to 66": 33}, "modes_that_carry_the_most_heat": [{"branch": 3, "at": "q = (1/5, 0, 0)", "equivalent_wavevectors": 6, "frequency_cm-1": 59, "speed_km_per_s": 6.6, "lifetime_ps": 3.5, "percent_of_heat": 5.9}, {"branch": 2, "at": "q = (1/5, 0, 1/5)", "equivalent_wavevectors": 6, "frequency_cm-1": 49, "speed_km_per_s": 4.6, "lifetime_ps": 5.8, "percent_of_heat": 3.8}, {"branch": 2, "at": "q = (1/5, 0, 0)", "equivalent_wavevectors": 6, "frequency_cm-1": 33, "speed_km_per_s": 3.9, "lifetime_ps": 6.0, "percent_of_heat": 3.5}, {"branch": 1, "at": "q = (1/5, 0, 0)", "equivalent_wavevectors": 6, "frequency_cm-1": 32, "speed_km_per_s": 3.7, "lifetime_ps": 6.4, "percent_of_heat": 3.4}, {"branch": 3, "at": "q = (0, 0, 1/5)", "equivalent_wavevectors": 2, "frequency_cm-1": 53, "speed_km_per_s": 8.3, "lifetime_ps": 5.0, "percent_of_heat": 3.4}, {"branch": 3, "at": "q = (0, 1/5, 1/5)", "equivalent_wavevectors": 6, "frequency_cm-1": 73, "speed_km_per_s": 6.7, "lifetime_ps": 2.4, "percent_of_heat": 3.2}, {"branch": 2, "at": "q = (0, 1/5, 1/5)", "equivalent_wavevectors": 6, "frequency_cm-1": 49, "speed_km_per_s": 4.5, "lifetime_ps": 5.0, "percent_of_heat": 3.1}, {"branch": 3, "at": "q = (1/5, 0, 1/5)", "equivalent_wavevectors": 6, "frequency_cm-1": 74, "speed_km_per_s": 6.6, "lifetime_ps": 1.8, "percent_of_heat": 2.4}], "heat_capacity_weighted_anharmonic_linewidth_percent_of_frequency": 7.2, "cubic_forces_at_classical_thermal_displacements_percent_of_harmonic": 19, "four_phonon_percent_of_heat_carrying_phonons_scattering": 17, "tunnelling_percent_of_conductivity": 41}, "ground_state": {"method": "r²SCAN+U", "program": "dft", "energy_above_hull_meV_per_atom": 0, "magnetic_order": "antiferromagnetic"}, "notes_on_the_results": {"notes": ["The conductivity would be 13% higher without four-phonon scattering, and unchanged in the relaxation-time approximation.", "Our own correction for the longest sound waves, which phono3py's mesh samples poorly, gives 8% of the conductivity.", "Tunnelling isn't calculated again for the mean values without four-phonon scattering, with one isotope of each element and in grains, but is held at 0.90 W/(m K).", "By the fitted force constants, the lowest optical mode at Γ is 116 cm⁻¹, moving the atoms mostly perpendicular to c, with 84% of its kinetic energy on Zn and 10% on Ca; and the lowest mode of the waves that double the cell, at q = (1/2, 0, 1/2), is 93 cm⁻¹, moving the atoms mostly perpendicular to c, with 49% of its kinetic energy on Zn, 25% on Ca and 19% on O.", "At 600 K its phonons are strongly damped. Heat then also shifts their frequencies, which is left out, and can change the value by a third or more.", "A separate calculation of its harmonic spectrum, by frozen waves, found no imaginary mode at its own wavevectors."]}, "run_times": {"this_property": ["Drawing of randomly displaced supercells: 2 s on 4 vCPUs (Intel Xeon).", "r²SCAN+U single point, 68 runs (spin-polarised): from 15 s (66 atoms, 4 k-points) to 74 s (110 atoms, 2×2×2 k-mesh) on 16 vCPUs (AMD EPYC), summing to 37 min.", "PBEsol+U single point (22 atoms, 54 k-points, spin-polarised): 13 s on 4 vCPUs (AMD EPYC).", "PBEsol+U single point (22 atoms, 160 k-points, spin-polarised): 16 s on 16 vCPUs (AMD EPYC).", "PBEsol+U relaxation (22 atoms, 54 k-points, spin-polarised, 6 steps): 15 s on 16 vCPUs (AMD EPYC).", "PBEsol+U single point with band energies, 3 runs (22 atoms, 160 k-points, spin-polarised): from 13 s (bands at 19 k-points) to 18 s (bands at 47 k-points) on 16 vCPUs (AMD EPYC), summing to 48 s.", "PBEsol+U DFPT permittivity and Born charges with their ground state (22 atoms, 54 k-points, 96-point k-mesh for the field's response in a reduced basis, spin-polarised): 3.0 min on 16 vCPUs (AMD EPYC).", "phono3py and FourPhonon, phonon Boltzmann transport with three-phonon scattering and randomly sampled four-phonon processes, after a fit of force constants to given forces (22 atoms, 375 three-phonon q-points): 4.0 min on 16 vCPUs (AMD EPYC).", "Together these used 12 vCPU-hours."]}}